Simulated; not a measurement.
{"formula": "SrCaSn2O6", "space_group": "Pmc2_1", "property": "effective masses", "method": {"name": "r²SCAN without spin–orbit coupling or phonons, as the bare bands' conductivity masses, averaged over each edge's carriers at 300 K", "program": "The DFT code and BoltzTraP2 26.3.1", "known_error": "In our tests against HSE06 with spin–orbit coupling, r²SCAN's mean masses were 8% off for the electrons of 12 semiconductors and 13% off for the holes of nine, which were mostly too light."}, "notes": ["A carrier's mass is the harmonic mean over directions.", "The distance to the next band is the least at one k-point, among the states within 0.1 eV of the edge.", "Coordinates of k are in the reciprocal axes of the conventional cell.", "The remaining notes are on the crystal's structure and ground state.", "The gap in r²SCAN is typically 20 to 30% too narrow, by our tests."], "values": {"electron_mass_mₑ": 0.4, "electron_masses_by_direction_mₑ": {"along c": 0.37, "along a": 0.41, "along b": 0.44}, "electron_density_of_states_mass_mₑ": 0.4, "effective_density_of_conduction_states_at_300_K_per_cm3": 6.3e+18, "conduction_bottom_at": "Γ", "distance_to_the_next_conduction_band_eV": 2.56, "hole_mass_mₑ": 2.7, "hole_masses_by_direction_mₑ": {"along b": 2.4, "along a": 2.8, "along c": 2.9}, "hole_density_of_states_mass_mₑ": 4.2, "effective_density_of_valence_states_at_300_K_per_cm3": 2.2e+20, "valence_top_at": "zone-boundary point k = (0, 0.5, 0.5)", "distance_to_the_next_valence_band_eV": 0.0}, "structure": {"cell": {"a": 8.005, "b": 5.616, "c": 5.712}, "sites": [["Sr", "2a", 0, 0.239, 0], ["Ca", "2b", 0.5, 0.2577, 0.0863], ["Sn", "4c", 0.2545, 0.2491, 0.5389], ["O", "2a", 0, 0.324, 0.5545], ["O", "2b", 0.5, 0.1536, 0.5022], ["O", "4c", 0.2125, 0.0443, 0.2457], ["O", "4c", 0.3022, 0.4547, 0.8321]], "relaxed_in": "r²SCAN", "starting_structure": "a calculated one from the Open Quantum Materials Database"}, "ground_state": {"method": "r²SCAN", "program": "dft", "energy_above_hull_meV_per_atom": 11, "magnetic_order": "none"}, "notes_on_the_results": {"notes": ["Two bands meet at the valence top, to within 5 meV."]}, "run_times": {"this_property": ["r²SCAN single point with band energies, 6 runs (20 atoms, 36 k-points): from 13 s (bands at 45 k-points) to 43 s (bands at 249 k-points) on 16 vCPUs (AMD EPYC), summing to 2.9 min.", "r²SCAN single point with band energies (20 atoms, 36 k-points, bands at 1 k-point): 16 s on 4 vCPUs (AMD EPYC).", "BoltzTraP2, band interpolation and Boltzmann transport (20 atoms, 10 bands, 572 irreducible k-points): 20 s on 4 vCPUs (AMD EPYC).", "Together these used 48 vCPU-minutes."]}}